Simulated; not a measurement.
{"series": "on α-cristobalite SiO₂(101) with 4.9 single silanols per nm²: first ZrL₄ binds at O–H and loses L as HL; and in this step H₂O replaces the grafted group's L with OH, releasing HL, helped by one H₂O from the gas, which passes the proton on", "what_changes": "the ligand L", "about": "These values are gathered from the members' own records, and the series may have further members that aren't given here. A pair of members is compared in the methods that have both. The methods disagree on it if two put it in opposite orders, each by more than any stated margin, and it's otherwise too close to tell if one is within that margin. Signs are counted likewise. A percentage is null where the mean size is within the margin. Agreement between methods doesn't show that they're right.", "quantities": [{"quantity": "the barrier from the lowest earlier minimum on the surface to the saddle, in eV", "methods_and_checks": [{"for": ["Cl"], "about": "Plane-wave PAW DFT on slabs in the DFT code, with no zero-point terms. A learned potential proposed the structures, r²SCAN+rVV10 converged them, and any other method is a single point on those. This sort of step missed our check against measurements. Against 4 measured apparent activation energies, of silanes with silica's OH and of water with Al–CH₃, with zero-point terms added, r²SCAN+rVV10 was off by 0.27 eV on average (31% of their mean size), and too low in 2. On the same structures the error was 0.26 eV (30%) in HSE06-D3(BJ), 0.28 eV (33%) in rev-vdW-DF2, 0.48 eV (56%) in RPBE. Of 5 differences over 0.3 eV between those cases, r²SCAN+rVV10 had the right sign in 3, and was off by 0.45 eV (55%) on average. One reference was measured in supercritical CO₂, and one is our slope through two measured rates. No barrier of a metal precursor, or on a nitride, was checked. As a rough test of energies, one molecule's ligand exchanges in r²SCAN+rVV10 released this share of a whole cycle's measured heat, which includes the film's condensation: 72% for Al₂O₃. RPBE has no dispersion term, so can put a state that dispersion binds, as it does a large adsorbed molecule, far too high. The methods' agreement is therefore also counted without it. A value “on a cluster” is a hybrid's on the slab, corrected to the named method on a cluster that is cut from it, and so isn't independent of that hybrid's."}, {"for": ["NMe₂"], "about": "Plane-wave PAW DFT on slabs in the DFT code, with no zero-point terms. A learned potential proposed the structures, r²SCAN+rVV10 converged them, and any other method is a single point on those. This sort of step missed our check against measurements. Against 4 measured apparent activation energies, of silanes with silica's OH and of water with Al–CH₃, with zero-point terms added, r²SCAN+rVV10 was off by 0.27 eV on average (31% of their mean size), and too low in 2. On the same structures the error was 0.26 eV (30%) in HSE06-D3(BJ), 0.28 eV (33%) in rev-vdW-DF2, 0.48 eV (56%) in RPBE. Of 5 differences over 0.3 eV between those cases, r²SCAN+rVV10 had the right sign in 3, and was off by 0.45 eV (55%) on average. One reference was measured in supercritical CO₂, and one is our slope through two measured rates. No barrier of a metal precursor, or on a nitride, was checked. As a rough test of energies, one molecule's ligand exchanges in r²SCAN+rVV10 released this share of a whole cycle's measured heat, which includes the film's condensation: 72% for Al₂O₃. RPBE has no dispersion term, so can put a state that dispersion binds, as it does a large adsorbed molecule, far too high. The methods' agreement is therefore also counted without it."}], "members": [{"member": "Cl", "r²SCAN+rVV10": 1.35, "CCSD(T) on a cluster": 1.48, "HSE06-D3(BJ)": 1.3, "rev-vdW-DF2": 1.21, "RPBE": 0.93, "ωB97M-V": 1.42}, {"member": "NMe₂", "note": "Its own record lists a doubt. It counts from a metastable form of the surface, which other members may not.", "r²SCAN+rVV10": 0.21, "HSE06-D3(BJ)": 0.26, "rev-vdW-DF2": 0.2, "RPBE": 0.3, "ωB97M-V": 0.36}], "agreement": {"margin": 0.03, "all methods but CCSD(T) on a cluster and RPBE": {"on_each_member's_sign": {"agree": 2, "disagree": 0}, "on_each_pair's_order": {"agree": 1, "disagree": 0}}, "all methods": {"on_each_member's_sign": {"agree": 2, "disagree": 0}, "on_each_pair's_order": {"agree": 1, "disagree": 0}}, "HSE06-D3(BJ) against r²SCAN+rVV10": {"on_each_member's_sign": {"agree": 2, "disagree": 0}, "on_each_pair's_order": {"agree": 1, "disagree": 0}, "mean_difference": 0.0, "mean_absolute_difference_as_percent_of_the_mean_size": 6.4, "mean_absolute_difference_in_changes_between_members_as_percent_of_their_mean_size": 8.8}, "rev-vdW-DF2 against r²SCAN+rVV10": {"on_each_member's_sign": {"agree": 2, "disagree": 0}, "on_each_pair's_order": {"agree": 1, "disagree": 0}, "mean_difference": -0.075, "mean_absolute_difference_as_percent_of_the_mean_size": 9.6, "mean_absolute_difference_in_changes_between_members_as_percent_of_their_mean_size": 11.4}, "ωB97M-V against r²SCAN+rVV10": {"on_each_member's_sign": {"agree": 2, "disagree": 0}, "on_each_pair's_order": {"agree": 1, "disagree": 0}, "mean_difference": 0.11, "mean_absolute_difference_as_percent_of_the_mean_size": 14.1, "mean_absolute_difference_in_changes_between_members_as_percent_of_their_mean_size": 7.0}, "RPBE against r²SCAN+rVV10": {"on_each_member's_sign": {"agree": 2, "disagree": 0}, "on_each_pair's_order": {"agree": 1, "disagree": 0}, "mean_difference": -0.165, "mean_absolute_difference_as_percent_of_the_mean_size": 32.7, "mean_absolute_difference_in_changes_between_members_as_percent_of_their_mean_size": 44.7}}}, {"quantity": "the largest rise on the whole way from the reactants to the products, any desorption included, in eV", "methods_and_checks": [{"for": ["Cl"], "about": "Plane-wave PAW DFT on slabs in the DFT code, with no zero-point terms. A learned potential proposed the structures, r²SCAN+rVV10 converged them, and any other method is a single point on those. This sort of step missed our check against measurements. Against 4 measured apparent activation energies, of silanes with silica's OH and of water with Al–CH₃, with zero-point terms added, r²SCAN+rVV10 was off by 0.27 eV on average (31% of their mean size), and too low in 2. On the same structures the error was 0.26 eV (30%) in HSE06-D3(BJ), 0.28 eV (33%) in rev-vdW-DF2, 0.48 eV (56%) in RPBE. Of 5 differences over 0.3 eV between those cases, r²SCAN+rVV10 had the right sign in 3, and was off by 0.45 eV (55%) on average. One reference was measured in supercritical CO₂, and one is our slope through two measured rates. No barrier of a metal precursor, or on a nitride, was checked. As a rough test of energies, one molecule's ligand exchanges in r²SCAN+rVV10 released this share of a whole cycle's measured heat, which includes the film's condensation: 72% for Al₂O₃. RPBE has no dispersion term, so can put a state that dispersion binds, as it does a large adsorbed molecule, far too high. The methods' agreement is therefore also counted without it. A value “on a cluster” is a hybrid's on the slab, corrected to the named method on a cluster that is cut from it, and so isn't independent of that hybrid's."}, {"for": ["NMe₂"], "about": "Plane-wave PAW DFT on slabs in the DFT code, with no zero-point terms. A learned potential proposed the structures, r²SCAN+rVV10 converged them, and any other method is a single point on those. This sort of step missed our check against measurements. Against 4 measured apparent activation energies, of silanes with silica's OH and of water with Al–CH₃, with zero-point terms added, r²SCAN+rVV10 was off by 0.27 eV on average (31% of their mean size), and too low in 2. On the same structures the error was 0.26 eV (30%) in HSE06-D3(BJ), 0.28 eV (33%) in rev-vdW-DF2, 0.48 eV (56%) in RPBE. Of 5 differences over 0.3 eV between those cases, r²SCAN+rVV10 had the right sign in 3, and was off by 0.45 eV (55%) on average. One reference was measured in supercritical CO₂, and one is our slope through two measured rates. No barrier of a metal precursor, or on a nitride, was checked. As a rough test of energies, one molecule's ligand exchanges in r²SCAN+rVV10 released this share of a whole cycle's measured heat, which includes the film's condensation: 72% for Al₂O₃. RPBE has no dispersion term, so can put a state that dispersion binds, as it does a large adsorbed molecule, far too high. The methods' agreement is therefore also counted without it."}], "members": [{"member": "Cl", "r²SCAN+rVV10": 2.17, "CCSD(T) on a cluster": 2.01, "HSE06-D3(BJ)": 2.07, "rev-vdW-DF2": 1.94, "RPBE": 1.1, "ωB97M-V": 2.02}, {"member": "NMe₂", "note": "Its own record lists a doubt. It counts from a metastable form of the surface, which other members may not.", "r²SCAN+rVV10": 1.16, "HSE06-D3(BJ)": 0.96, "rev-vdW-DF2": 0.93, "RPBE": 0.3, "ωB97M-V": 1.11}], "agreement": {"margin": 0.03, "all methods but CCSD(T) on a cluster and RPBE": {"on_each_member's_sign": {"agree": 2, "disagree": 0}, "on_each_pair's_order": {"agree": 1, "disagree": 0}}, "all methods": {"on_each_member's_sign": {"agree": 2, "disagree": 0}, "on_each_pair's_order": {"agree": 1, "disagree": 0}}, "HSE06-D3(BJ) against r²SCAN+rVV10": {"on_each_member's_sign": {"agree": 2, "disagree": 0}, "on_each_pair's_order": {"agree": 1, "disagree": 0}, "mean_difference": -0.15, "mean_absolute_difference_as_percent_of_the_mean_size": 9.0, "mean_absolute_difference_in_changes_between_members_as_percent_of_their_mean_size": 9.9}, "rev-vdW-DF2 against r²SCAN+rVV10": {"on_each_member's_sign": {"agree": 2, "disagree": 0}, "on_each_pair's_order": {"agree": 1, "disagree": 0}, "mean_difference": -0.23, "mean_absolute_difference_as_percent_of_the_mean_size": 13.8, "mean_absolute_difference_in_changes_between_members_as_percent_of_their_mean_size": 0.0}, "ωB97M-V against r²SCAN+rVV10": {"on_each_member's_sign": {"agree": 2, "disagree": 0}, "on_each_pair's_order": {"agree": 1, "disagree": 0}, "mean_difference": -0.1, "mean_absolute_difference_as_percent_of_the_mean_size": 6.0, "mean_absolute_difference_in_changes_between_members_as_percent_of_their_mean_size": 9.9}, "RPBE against r²SCAN+rVV10": {"on_each_member's_sign": {"agree": 2, "disagree": 0}, "on_each_pair's_order": {"agree": 1, "disagree": 0}, "mean_difference": -0.965, "mean_absolute_difference_as_percent_of_the_mean_size": 58.0, "mean_absolute_difference_in_changes_between_members_as_percent_of_their_mean_size": 20.8}}}, {"quantity": "the saddle's energy from the gas, in eV", "methods_and_checks": [{"for": ["Cl"], "about": "Plane-wave PAW DFT on slabs in the DFT code, with no zero-point terms. A learned potential proposed the structures, r²SCAN+rVV10 converged them, and any other method is a single point on those. This sort of step missed our check against measurements. Against 4 measured apparent activation energies, of silanes with silica's OH and of water with Al–CH₃, with zero-point terms added, r²SCAN+rVV10 was off by 0.27 eV on average (31% of their mean size), and too low in 2. On the same structures the error was 0.26 eV (30%) in HSE06-D3(BJ), 0.28 eV (33%) in rev-vdW-DF2, 0.48 eV (56%) in RPBE. Of 5 differences over 0.3 eV between those cases, r²SCAN+rVV10 had the right sign in 3, and was off by 0.45 eV (55%) on average. One reference was measured in supercritical CO₂, and one is our slope through two measured rates. No barrier of a metal precursor, or on a nitride, was checked. As a rough test of energies, one molecule's ligand exchanges in r²SCAN+rVV10 released this share of a whole cycle's measured heat, which includes the film's condensation: 72% for Al₂O₃. RPBE has no dispersion term, so can put a state that dispersion binds, as it does a large adsorbed molecule, far too high. The methods' agreement is therefore also counted without it. A value “on a cluster” is a hybrid's on the slab, corrected to the named method on a cluster that is cut from it, and so isn't independent of that hybrid's."}, {"for": ["NMe₂"], "about": "Plane-wave PAW DFT on slabs in the DFT code, with no zero-point terms. A learned potential proposed the structures, r²SCAN+rVV10 converged them, and any other method is a single point on those. This sort of step missed our check against measurements. Against 4 measured apparent activation energies, of silanes with silica's OH and of water with Al–CH₃, with zero-point terms added, r²SCAN+rVV10 was off by 0.27 eV on average (31% of their mean size), and too low in 2. On the same structures the error was 0.26 eV (30%) in HSE06-D3(BJ), 0.28 eV (33%) in rev-vdW-DF2, 0.48 eV (56%) in RPBE. Of 5 differences over 0.3 eV between those cases, r²SCAN+rVV10 had the right sign in 3, and was off by 0.45 eV (55%) on average. One reference was measured in supercritical CO₂, and one is our slope through two measured rates. No barrier of a metal precursor, or on a nitride, was checked. As a rough test of energies, one molecule's ligand exchanges in r²SCAN+rVV10 released this share of a whole cycle's measured heat, which includes the film's condensation: 72% for Al₂O₃. RPBE has no dispersion term, so can put a state that dispersion binds, as it does a large adsorbed molecule, far too high. The methods' agreement is therefore also counted without it."}], "members": [{"member": "Cl", "r²SCAN+rVV10": -0.56, "CCSD(T) on a cluster": -0.29, "HSE06-D3(BJ)": -0.46, "rev-vdW-DF2": -0.49, "RPBE": 0.08, "ωB97M-V": -0.38}, {"member": "NMe₂", "note": "Its own record lists a doubt. It counts from a metastable form of the surface, which other members may not.", "r²SCAN+rVV10": -1.15, "HSE06-D3(BJ)": -0.87, "rev-vdW-DF2": -0.92, "RPBE": 0.16, "ωB97M-V": -0.96}], "agreement": {"margin": 0.03, "all methods but CCSD(T) on a cluster and RPBE": {"on_each_member's_sign": {"agree": 2, "disagree": 0}, "on_each_pair's_order": {"agree": 1, "disagree": 0}}, "all methods": {"on_each_member's_sign": {"agree": 0, "disagree": 2}, "on_each_pair's_order": {"agree": 0, "disagree": 1}}, "HSE06-D3(BJ) against r²SCAN+rVV10": {"on_each_member's_sign": {"agree": 2, "disagree": 0}, "on_each_pair's_order": {"agree": 1, "disagree": 0}, "mean_difference": 0.19, "mean_absolute_difference_as_percent_of_the_mean_size": 22.2, "mean_absolute_difference_in_changes_between_members_as_percent_of_their_mean_size": 30.5}, "rev-vdW-DF2 against r²SCAN+rVV10": {"on_each_member's_sign": {"agree": 2, "disagree": 0}, "on_each_pair's_order": {"agree": 1, "disagree": 0}, "mean_difference": 0.15, "mean_absolute_difference_as_percent_of_the_mean_size": 17.5, "mean_absolute_difference_in_changes_between_members_as_percent_of_their_mean_size": 27.1}, "ωB97M-V against r²SCAN+rVV10": {"on_each_member's_sign": {"agree": 2, "disagree": 0}, "on_each_pair's_order": {"agree": 1, "disagree": 0}, "mean_difference": 0.185, "mean_absolute_difference_as_percent_of_the_mean_size": 21.6, "mean_absolute_difference_in_changes_between_members_as_percent_of_their_mean_size": 1.7}, "RPBE against r²SCAN+rVV10": {"on_each_member's_sign": {"agree": 0, "disagree": 2}, "on_each_pair's_order": {"agree": 0, "disagree": 1}, "mean_difference": 0.975, "mean_absolute_difference_as_percent_of_the_mean_size": 114.0, "mean_absolute_difference_in_changes_between_members_as_percent_of_their_mean_size": 113.6}}}, {"quantity": "the adsorption energy, in eV", "methods_and_checks": [{"for": ["Cl"], "about": "Plane-wave PAW DFT on slabs in the DFT code, with no zero-point terms. A learned potential proposed the structures, r²SCAN+rVV10 converged them, and any other method is a single point on those. This sort of step missed our check against measurements. Against 4 measured apparent activation energies, of silanes with silica's OH and of water with Al–CH₃, with zero-point terms added, r²SCAN+rVV10 was off by 0.27 eV on average (31% of their mean size), and too low in 2. On the same structures the error was 0.26 eV (30%) in HSE06-D3(BJ), 0.28 eV (33%) in rev-vdW-DF2, 0.48 eV (56%) in RPBE. Of 5 differences over 0.3 eV between those cases, r²SCAN+rVV10 had the right sign in 3, and was off by 0.45 eV (55%) on average. One reference was measured in supercritical CO₂, and one is our slope through two measured rates. No barrier of a metal precursor, or on a nitride, was checked. As a rough test of energies, one molecule's ligand exchanges in r²SCAN+rVV10 released this share of a whole cycle's measured heat, which includes the film's condensation: 72% for Al₂O₃. RPBE has no dispersion term, so can put a state that dispersion binds, as it does a large adsorbed molecule, far too high. The methods' agreement is therefore also counted without it. A value “on a cluster” is a hybrid's on the slab, corrected to the named method on a cluster that is cut from it, and so isn't independent of that hybrid's."}, {"for": ["NMe₂"], "about": "Plane-wave PAW DFT on slabs in the DFT code, with no zero-point terms. A learned potential proposed the structures, r²SCAN+rVV10 converged them, and any other method is a single point on those. This sort of step missed our check against measurements. Against 4 measured apparent activation energies, of silanes with silica's OH and of water with Al–CH₃, with zero-point terms added, r²SCAN+rVV10 was off by 0.27 eV on average (31% of their mean size), and too low in 2. On the same structures the error was 0.26 eV (30%) in HSE06-D3(BJ), 0.28 eV (33%) in rev-vdW-DF2, 0.48 eV (56%) in RPBE. Of 5 differences over 0.3 eV between those cases, r²SCAN+rVV10 had the right sign in 3, and was off by 0.45 eV (55%) on average. One reference was measured in supercritical CO₂, and one is our slope through two measured rates. No barrier of a metal precursor, or on a nitride, was checked. As a rough test of energies, one molecule's ligand exchanges in r²SCAN+rVV10 released this share of a whole cycle's measured heat, which includes the film's condensation: 72% for Al₂O₃. RPBE has no dispersion term, so can put a state that dispersion binds, as it does a large adsorbed molecule, far too high. The methods' agreement is therefore also counted without it."}], "members": [{"member": "Cl", "r²SCAN+rVV10": -1.9, "CCSD(T) on a cluster": -1.77, "HSE06-D3(BJ)": -1.76, "rev-vdW-DF2": -1.71, "RPBE": -0.85, "ωB97M-V": -1.8}, {"member": "NMe₂", "note": "Its own record lists a doubt. It counts from a metastable form of the surface, which other members may not.", "r²SCAN+rVV10": -1.36, "HSE06-D3(BJ)": -1.13, "rev-vdW-DF2": -1.12, "RPBE": -0.13, "ωB97M-V": -1.32}], "agreement": {"margin": 0.03, "all methods but CCSD(T) on a cluster and RPBE": {"on_each_member's_sign": {"agree": 2, "disagree": 0}, "on_each_pair's_order": {"agree": 1, "disagree": 0}}, "all methods": {"on_each_member's_sign": {"agree": 2, "disagree": 0}, "on_each_pair's_order": {"agree": 1, "disagree": 0}}, "HSE06-D3(BJ) against r²SCAN+rVV10": {"on_each_member's_sign": {"agree": 2, "disagree": 0}, "on_each_pair's_order": {"agree": 1, "disagree": 0}, "mean_difference": 0.185, "mean_absolute_difference_as_percent_of_the_mean_size": 11.3, "mean_absolute_difference_in_changes_between_members_as_percent_of_their_mean_size": 16.7}, "rev-vdW-DF2 against r²SCAN+rVV10": {"on_each_member's_sign": {"agree": 2, "disagree": 0}, "on_each_pair's_order": {"agree": 1, "disagree": 0}, "mean_difference": 0.215, "mean_absolute_difference_as_percent_of_the_mean_size": 13.2, "mean_absolute_difference_in_changes_between_members_as_percent_of_their_mean_size": 9.3}, "ωB97M-V against r²SCAN+rVV10": {"on_each_member's_sign": {"agree": 2, "disagree": 0}, "on_each_pair's_order": {"agree": 1, "disagree": 0}, "mean_difference": 0.07, "mean_absolute_difference_as_percent_of_the_mean_size": 4.3, "mean_absolute_difference_in_changes_between_members_as_percent_of_their_mean_size": 11.1}, "RPBE against r²SCAN+rVV10": {"on_each_member's_sign": {"agree": 2, "disagree": 0}, "on_each_pair's_order": {"agree": 1, "disagree": 0}, "mean_difference": 1.14, "mean_absolute_difference_as_percent_of_the_mean_size": 69.9, "mean_absolute_difference_in_changes_between_members_as_percent_of_their_mean_size": 33.3}}}, {"quantity": "the reaction energy, in eV", "methods_and_checks": [{"for": ["Cl"], "about": "Plane-wave PAW DFT on slabs in the DFT code, with no zero-point terms. A learned potential proposed the structures, r²SCAN+rVV10 converged them, and any other method is a single point on those. This sort of step missed our check against measurements. Against 4 measured apparent activation energies, of silanes with silica's OH and of water with Al–CH₃, with zero-point terms added, r²SCAN+rVV10 was off by 0.27 eV on average (31% of their mean size), and too low in 2. On the same structures the error was 0.26 eV (30%) in HSE06-D3(BJ), 0.28 eV (33%) in rev-vdW-DF2, 0.48 eV (56%) in RPBE. Of 5 differences over 0.3 eV between those cases, r²SCAN+rVV10 had the right sign in 3, and was off by 0.45 eV (55%) on average. One reference was measured in supercritical CO₂, and one is our slope through two measured rates. No barrier of a metal precursor, or on a nitride, was checked. As a rough test of energies, one molecule's ligand exchanges in r²SCAN+rVV10 released this share of a whole cycle's measured heat, which includes the film's condensation: 72% for Al₂O₃. RPBE has no dispersion term, so can put a state that dispersion binds, as it does a large adsorbed molecule, far too high. The methods' agreement is therefore also counted without it. A value “on a cluster” is a hybrid's on the slab, corrected to the named method on a cluster that is cut from it, and so isn't independent of that hybrid's."}, {"for": ["NMe₂"], "about": "Plane-wave PAW DFT on slabs in the DFT code, with no zero-point terms. A learned potential proposed the structures, r²SCAN+rVV10 converged them, and any other method is a single point on those. This sort of step missed our check against measurements. Against 4 measured apparent activation energies, of silanes with silica's OH and of water with Al–CH₃, with zero-point terms added, r²SCAN+rVV10 was off by 0.27 eV on average (31% of their mean size), and too low in 2. On the same structures the error was 0.26 eV (30%) in HSE06-D3(BJ), 0.28 eV (33%) in rev-vdW-DF2, 0.48 eV (56%) in RPBE. Of 5 differences over 0.3 eV between those cases, r²SCAN+rVV10 had the right sign in 3, and was off by 0.45 eV (55%) on average. One reference was measured in supercritical CO₂, and one is our slope through two measured rates. No barrier of a metal precursor, or on a nitride, was checked. As a rough test of energies, one molecule's ligand exchanges in r²SCAN+rVV10 released this share of a whole cycle's measured heat, which includes the film's condensation: 72% for Al₂O₃. RPBE has no dispersion term, so can put a state that dispersion binds, as it does a large adsorbed molecule, far too high. The methods' agreement is therefore also counted without it."}], "members": [{"member": "Cl", "r²SCAN+rVV10": 0.27, "CCSD(T) on a cluster": 0.24, "HSE06-D3(BJ)": 0.31, "rev-vdW-DF2": 0.23, "RPBE": 0.25, "ωB97M-V": 0.22}, {"member": "NMe₂", "note": "Its own record lists a doubt. It counts from a metastable form of the surface, which other members may not.", "r²SCAN+rVV10": -0.6, "HSE06-D3(BJ)": -0.55, "rev-vdW-DF2": -0.56, "RPBE": -0.9, "ωB97M-V": -0.62}], "agreement": {"margin": 0.03, "all methods but CCSD(T) on a cluster and RPBE": {"on_each_member's_sign": {"agree": 2, "disagree": 0}, "on_each_pair's_order": {"agree": 1, "disagree": 0}}, "all methods": {"on_each_member's_sign": {"agree": 2, "disagree": 0}, "on_each_pair's_order": {"agree": 1, "disagree": 0}}, "HSE06-D3(BJ) against r²SCAN+rVV10": {"on_each_member's_sign": {"agree": 2, "disagree": 0}, "on_each_pair's_order": {"agree": 1, "disagree": 0}, "mean_difference": 0.045, "mean_absolute_difference_as_percent_of_the_mean_size": 10.3, "mean_absolute_difference_in_changes_between_members_as_percent_of_their_mean_size": 1.1}, "rev-vdW-DF2 against r²SCAN+rVV10": {"on_each_member's_sign": {"agree": 2, "disagree": 0}, "on_each_pair's_order": {"agree": 1, "disagree": 0}, "mean_difference": 0.0, "mean_absolute_difference_as_percent_of_the_mean_size": 9.2, "mean_absolute_difference_in_changes_between_members_as_percent_of_their_mean_size": 9.2}, "ωB97M-V against r²SCAN+rVV10": {"on_each_member's_sign": {"agree": 2, "disagree": 0}, "on_each_pair's_order": {"agree": 1, "disagree": 0}, "mean_difference": -0.035, "mean_absolute_difference_as_percent_of_the_mean_size": 8.0, "mean_absolute_difference_in_changes_between_members_as_percent_of_their_mean_size": 3.4}, "RPBE against r²SCAN+rVV10": {"on_each_member's_sign": {"agree": 2, "disagree": 0}, "on_each_pair's_order": {"agree": 1, "disagree": 0}, "mean_difference": -0.16, "mean_absolute_difference_as_percent_of_the_mean_size": 36.8, "mean_absolute_difference_in_changes_between_members_as_percent_of_their_mean_size": 32.2}}}]}